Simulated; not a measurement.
{"series": "Exchange of Br in MoBr5 with a co-reactant, in the gas", "what_changes": "the co-reactant", "about": "These values are gathered from the members' own records, and the series may have further members that aren't given here. A pair of members is compared in the methods that have both. The methods disagree on it if two put it in opposite orders, each by more than any stated margin, and it's otherwise too close to tell if one is within that margin. Signs are counted likewise. A percentage is null where the mean size is within the margin. Agreement between methods doesn't show that they're right.", "quantities": [{"quantity": "the reaction's enthalpy at 298 K, in kJ/mol", "methods_and_checks": ["Single points, in Gaussian bases, on PBE0-D3(BJ) structures, with shared vibrational and spin–orbit terms. CCSD(T) is in a triple-zeta basis, with MP2's correction to quadruple zeta. A member may never have been made. The check that follows covers only the members that are marked as within it. On 30 measured exchange enthalpies (nearly all the mean, per ligand, of replacing all of a centre's halides, methyls or hydrides with HF or water), ωB97M-V is off by a mean of 5 kJ/mol (11%), and passes the marks that were set beforehand."], "members": [{"member": "H2, which leaves H on the centre and gives H–Br", "ωB97M-V": 36.3, "PBE0-D3(BJ)": 49.0, "r²SCAN-D4": 61.2, "ωB97M(2)": 60.7, "CCSD(T)": 48.5}, {"member": "SiH4, which leaves H on the centre and gives SiH3–Br", "ωB97M-V": -34.5, "PBE0-D3(BJ)": -22.2, "r²SCAN-D4": -13.6, "ωB97M(2)": -10.7, "CCSD(T)": -22.3}, {"member": "NH3, which leaves NH2 on the centre and gives H–Br", "ωB97M-V": -7.1, "PBE0-D3(BJ)": 1.4, "r²SCAN-D4": -0.8, "ωB97M(2)": 5.9, "CCSD(T)": -3.4}], "agreement": {"margin": 4.0, "all methods": {"on_each_member's_sign": {"agree": 2, "disagree": 1}, "on_each_pair's_order": {"agree": 3, "disagree": 0}}, "PBE0-D3(BJ) against ωB97M-V": {"on_each_member's_sign": {"agree": 2, "disagree": 0, "too_close_to_tell": 1}, "on_each_pair's_order": {"agree": 3, "disagree": 0}, "mean_difference": 11.2, "mean_absolute_difference_as_percent_of_the_mean_size": 43.0, "mean_absolute_difference_in_changes_between_members_as_percent_of_their_mean_size": 5.9}, "r²SCAN-D4 against ωB97M-V": {"on_each_member's_sign": {"agree": 2, "disagree": 0, "too_close_to_tell": 1}, "on_each_pair's_order": {"agree": 3, "disagree": 0}, "mean_difference": 17.4, "mean_absolute_difference_as_percent_of_the_mean_size": 66.9, "mean_absolute_difference_in_changes_between_members_as_percent_of_their_mean_size": 26.3}, "ωB97M(2) against ωB97M-V": {"on_each_member's_sign": {"agree": 2, "disagree": 1}, "on_each_pair's_order": {"agree": 3, "disagree": 0}, "mean_difference": 20.4, "mean_absolute_difference_as_percent_of_the_mean_size": 78.6, "mean_absolute_difference_in_changes_between_members_as_percent_of_their_mean_size": 16.1}, "CCSD(T) against ωB97M-V": {"on_each_member's_sign": {"agree": 2, "disagree": 0, "too_close_to_tell": 1}, "on_each_pair's_order": {"agree": 3, "disagree": 0}, "mean_difference": 9.37, "mean_absolute_difference_as_percent_of_the_mean_size": 36.1, "mean_absolute_difference_in_changes_between_members_as_percent_of_their_mean_size": 12.0}}}, {"quantity": "the saddle point's enthalpy over the separate reactants at 298 K, in kJ/mol", "methods_and_checks": ["Single points, in Gaussian bases, on PBE0-D3(BJ) structures, with shared vibrational and spin–orbit terms. CCSD(T) is in a triple-zeta basis, with MP2's correction to quadruple zeta. A member may never have been made. The check that follows covers only the members that are marked as within it. A check on 9 measured activation energies (of β-hydride elimination from alkyls of B, Al and Ga, and of the decay of SiH4, Si2H6 and GeH4) missed its marks, as only 5 gave a saddle in PBE0. With ωB97M-V added for such saddles, 9 of the same cases give one, and ωB97M-V is off by a mean of 10 kJ/mol (6.3%), and most on Si2H6, whose saddle lies under its products. Its changes between like molecules are 83% off, and too few are clear for a verdict. Any complex of the two reactants isn't calculated here. Where a Lewis acid meets a base such as NH3 or H2O, the barrier from their complex can be higher by 100 kJ/mol or more."]}]}